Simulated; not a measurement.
{"series": "β-hydride elimination, as the crystal changes (reaction: C₂H₅* → H* + C₂H₄(g); face: (001)-β2(2×4); cover of the other sites: none; other atom's group: nothing; at the two atoms of one dimer (As–C₂H₅ and bare As))", "what_changes": "the crystal", "about": "These values are gathered from the members' own records, and the series may have further members that aren't given here. A pair of members is compared in the methods that have both. The methods disagree on it if two put it in opposite orders, each by more than any stated margin, and it's otherwise too close to tell if one is within that margin. Signs are counted likewise. A percentage is null where the mean size is within the margin. Agreement between methods doesn't show that they're right.", "quantities": [{"quantity": "the largest rise on the whole way from the reactants to the products, any desorption included, in eV", "methods_and_checks": ["Plane-wave PAW DFT on slabs in the DFT code, with no zero-point terms. A learned potential proposed the structures, r²SCAN+rVV10 converged them, and any other method is a single point on those. Too few measurements were found to check this sort of step. Against 2 barriers to ethylene's leaving from ethyl groups on Si(001), with and without Ge, with zero-point terms added and the lowest of our mechanisms for each, r²SCAN+rVV10 was off by 0.06 eV on average (3% of their mean size), and too high in 1. On the same structures the error was 0.17 eV (9%) in HSE06-D3(BJ), 0.16 eV (8%) in rev-vdW-DF2, 0.59 eV (31%) in RPBE. Both references rest on desorption peaks with an assumed prefactor, and are uncertain by about 15%. RPBE has no dispersion term, so can put a state that dispersion binds, as it does a large adsorbed molecule, far too high. The methods' agreement is therefore also counted without it."], "members": [{"member": "GaAs", "note": "Its own record lists a doubt. One of its bonds parts where no saddle was located, so its value may be too low.", "r²SCAN+rVV10": 1.62, "HSE06-D3(BJ)": 1.7, "rev-vdW-DF2": 1.69, "RPBE": 1.74}, {"member": "InAs", "r²SCAN+rVV10": 1.97, "HSE06-D3(BJ)": 2.04, "rev-vdW-DF2": 2.07, "RPBE": 2.12}], "agreement": {"margin": 0.03, "all methods but RPBE": {"on_each_member's_sign": {"agree": 2, "disagree": 0}, "on_each_pair's_order": {"agree": 1, "disagree": 0}}, "all methods": {"on_each_member's_sign": {"agree": 2, "disagree": 0}, "on_each_pair's_order": {"agree": 1, "disagree": 0}}, "HSE06-D3(BJ) against r²SCAN+rVV10": {"on_each_member's_sign": {"agree": 2, "disagree": 0}, "on_each_pair's_order": {"agree": 1, "disagree": 0}, "mean_difference": 0.075, "mean_absolute_difference_as_percent_of_the_mean_size": 4.2, "mean_absolute_difference_in_changes_between_members_as_percent_of_their_mean_size": 2.9}, "rev-vdW-DF2 against r²SCAN+rVV10": {"on_each_member's_sign": {"agree": 2, "disagree": 0}, "on_each_pair's_order": {"agree": 1, "disagree": 0}, "mean_difference": 0.085, "mean_absolute_difference_as_percent_of_the_mean_size": 4.7, "mean_absolute_difference_in_changes_between_members_as_percent_of_their_mean_size": 8.6}, "RPBE against r²SCAN+rVV10": {"on_each_member's_sign": {"agree": 2, "disagree": 0}, "on_each_pair's_order": {"agree": 1, "disagree": 0}, "mean_difference": 0.135, "mean_absolute_difference_as_percent_of_the_mean_size": 7.5, "mean_absolute_difference_in_changes_between_members_as_percent_of_their_mean_size": 8.6}}}, {"quantity": "the reaction energy, in eV", "methods_and_checks": ["Plane-wave PAW DFT on slabs in the DFT code, with no zero-point terms. A learned potential proposed the structures, r²SCAN+rVV10 converged them, and any other method is a single point on those. Too few measurements were found to check this sort of step. Against 2 barriers to ethylene's leaving from ethyl groups on Si(001), with and without Ge, with zero-point terms added and the lowest of our mechanisms for each, r²SCAN+rVV10 was off by 0.06 eV on average (3% of their mean size), and too high in 1. On the same structures the error was 0.17 eV (9%) in HSE06-D3(BJ), 0.16 eV (8%) in rev-vdW-DF2, 0.59 eV (31%) in RPBE. Both references rest on desorption peaks with an assumed prefactor, and are uncertain by about 15%. RPBE has no dispersion term, so can put a state that dispersion binds, as it does a large adsorbed molecule, far too high. The methods' agreement is therefore also counted without it."], "members": [{"member": "GaAs", "note": "Its own record lists a doubt.", "r²SCAN+rVV10": 1.5, "HSE06-D3(BJ)": 1.63, "rev-vdW-DF2": 1.4, "RPBE": 1.06}, {"member": "InAs", "r²SCAN+rVV10": 1.49, "HSE06-D3(BJ)": 1.58, "rev-vdW-DF2": 1.35, "RPBE": 1.02}], "agreement": {"margin": 0.03, "all methods but RPBE": {"on_each_member's_sign": {"agree": 2, "disagree": 0}, "on_each_pair's_order": {"agree": 0, "disagree": 0, "too_close_to_tell": 1}}, "all methods": {"on_each_member's_sign": {"agree": 2, "disagree": 0}, "on_each_pair's_order": {"agree": 0, "disagree": 0, "too_close_to_tell": 1}}, "HSE06-D3(BJ) against r²SCAN+rVV10": {"on_each_member's_sign": {"agree": 2, "disagree": 0}, "on_each_pair's_order": {"agree": 0, "disagree": 0, "too_close_to_tell": 1}, "mean_difference": 0.11, "mean_absolute_difference_as_percent_of_the_mean_size": 7.4, "mean_absolute_difference_in_changes_between_members_as_percent_of_their_mean_size": null}, "rev-vdW-DF2 against r²SCAN+rVV10": {"on_each_member's_sign": {"agree": 2, "disagree": 0}, "on_each_pair's_order": {"agree": 0, "disagree": 0, "too_close_to_tell": 1}, "mean_difference": -0.12, "mean_absolute_difference_as_percent_of_the_mean_size": 8.0, "mean_absolute_difference_in_changes_between_members_as_percent_of_their_mean_size": null}, "RPBE against r²SCAN+rVV10": {"on_each_member's_sign": {"agree": 2, "disagree": 0}, "on_each_pair's_order": {"agree": 0, "disagree": 0, "too_close_to_tell": 1}, "mean_difference": -0.455, "mean_absolute_difference_as_percent_of_the_mean_size": 30.4, "mean_absolute_difference_in_changes_between_members_as_percent_of_their_mean_size": null}}}]}